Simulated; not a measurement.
{"what": "Decomposition of NbI5 in the gas", "formula": "NbI5", "about": "The first step by which one uncharged molecule falls into two, in the gas, which competes with atomic layer deposition. Routes of several steps, chains of radicals, reactions between molecules and those on surfaces weren't searched, and any of them can be far faster. The molecule is a precursor, a co-reactant or a possible by-product of a cycle that deposits a conductor, and may never have been made. Formulas show which atoms are joined, and no multiple bonds.", "method": {"program": "The DFT code, in Gaussian basis sets, with all electrons and scalar relativity (X2C), but for the values that are marked as in plane waves.", "search": "The learned potential OrbMol-v2 searched each species' shapes, conformers and spins. It also ranked the breaking of every bond outside a ring, and the usual eliminations, in which an atom or group moves through a ring of up to six to another that then leaves. It sought the saddles of up to six with low products. DFT followed the loss of each ligand from a metal, and what the potential found likeliest of the rest. Retro-ene steps, those that break two bonds of a ring, and most within one alkyl group weren't searched.", "structures": "The lowest few forms of each low spin, and the saddles, were relaxed in PBE0-D3(BJ), which also gave the harmonic vibrations. That used x2c-TZVPPall on C and H, and the energies' basis on other atoms.", "energies": "Single points on those structures, each with a search for lower electronic states, in x2c-TZVPPall (quadruple zeta from K on) with added diffuse functions, and with no counterpoise correction. Open shells are unrestricted, and so is a singlet where that lowers it. Each species has the spin that is lowest in ωB97M-V, which is the main method, and a saddle has the molecule's. ωB97M(2) is a double hybrid, which can fail badly for a partly filled d shell.", "CCSD(T)": "On restricted Hartree–Fock orbitals, in x2c-TZVPPall, plus MP2's change on going to x2c-QZVPPall with added diffuse functions. Hf to Hg instead have cc-pwCVTZ-PP and cc-pwCVQZ-PP, with core potentials. The valence is correlated, with any shells just under it. It isn't extrapolated to a complete basis.", "plane_waves": "Four functionals that are used on metals' surfaces are shown for comparison, and enter no rate. They are PAW single points on the same structures and spins, with 10 Å or more between periodic images, and cutoffs centred on 510 or 570 eV. RPBE has no dispersion, and optB88-vdW is close kin to rev-vdW-DF2, so their agreement shows little.", "thermal_terms": "An ideal gas of rigid rotors with unscaled harmonic vibrations, in one conformer. The entropy of modes under about 100 cm⁻¹ is damped by Grimme's formula. All the methods share these terms, and the spin–orbit shift.", "charges_and_bond_orders": "Intrinsic charges come from the DFT code's own form of intrinsic atomic orbitals, and bond orders are Wiberg–Mayer indices in similar orbitals.", "rates": "A channel with a saddle has transition-state theory's rate, with no tunnelling. One without is a rough ceiling, as no path was calculated: the equilibrium constant, times the rate at which its products would rejoin at every collision of hard spheres 5 Å across. That ceiling and kT/h cap every channel. A barrier to rejoining, a change of spin or the need to line up can make the real rate lower by powers of ten. Each is then slowed to 100 Pa of N2 by Lindemann and Hinshelwood's formula, with strong collisions and harmonic states. They're forward rates alone, and an error of 10 kJ/mol changes one 8-fold at 300 °C. The shared entropies' error can be tenfold too, and isn't in the spread."}, "check_against_measurements": "On 30 measured transition metals' bond enthalpies (nearly all to F, Cl or methyl, and none of them to Zr or Hf), ωB97M-V is off by a mean of 18 kJ/mol (4.8%), and passes the marks that were set beforehand. On 19 measured enthalpies of splitting dimers (halides of Li, Na, K, Al, Ga, In, Sn and Fe, and Al2Me6), ωB97M-V is off by a mean of 5 kJ/mol (3.1%), and passes the marks that were set beforehand. Its cases on iron's chlorides hadn't all given a value. Those had too few cases like this molecule's fastest channel to check it. Against 5 measured rates of silanes' and aluminium alkyls' eliminations at high pressure, the rates were off by a mean factor of 18.1 in ωB97M-V, 19.8 in PBE0-D3(BJ) and 86.0 in r²SCAN-D4. As free-energy barriers, in ωB97M-V, 8 differences between them of over 0.2 eV (0.68 on average) were 29% off, and 100% had the right sign. So ωB97M-V missed our pass mark (tenfold, with differences under 50% off and 85% right in sign). No transition metal's rate was checked, nor the slowing at low pressure.", "searched": {"starts_of_the_molecule": 20, "channels_ranked_by_the_learned_potential": 2, "saddles_sought": 0, "saddles_that_it_found": 0}, "doubts": ["Some of these results are doubtful; see the notes after them."], "channels": [{"reaction": "NbI5 → NbI4 + I", "how": "a ligand leaves the metal", "products_less_the_molecule": {"enthalpy_at_298_K_kJ_per_mol": {"ωB97M-V": 93.7, "PBE0-D3(BJ)": 133.0, "r²SCAN-D4": 139.8, "ωB97M(2)": 138.0, "CCSD(T)": 131.1}, "agreement": "They agree on its sign, and span 46 kJ/mol, or 49% of ωB97M-V's.", "the_same_in_plane_waves": {"rev-vdW-DF2": 165.0, "r²SCAN+rVV10": 146.8, "optB88-vdW": 162.9, "RPBE": 120.4}, "spin–orbit_shift_within_those_kJ_per_mol (self-consistent two-component PBE0's)": -26.8, "PBE0-D3(BJ)_entropy_at_298_K_and_1_bar_J_per_mol_K": 141}, "ceiling_on_the_forward_rate_at_300_°C": {"log10_per_s_in_100_Pa_of_N2": {"ωB97M-V": 4.9, "PBE0-D3(BJ)": 2.7, "r²SCAN-D4": 2.3, "ωB97M(2)": 2.4, "CCSD(T)": 2.9}, "in_ωB97M-V": {"at_high_pressure": {"log10_per_s": 8.4, "Arrhenius_energy_kJ_per_mol": 92, "log10_of_the_prefactor_per_s": 16.9}, "log10_of_the_share_of_10_Pa_of_this_reactant_that_this_step_alone_would_split_at_equilibrium": 0.0}}}], "oligomers": {"Nb2I10 → 2 NbI5": {"enthalpy_at_298_K_kJ_per_mol": {"ωB97M-V": 63.8, "PBE0-D3(BJ)": 74.3, "r²SCAN-D4": 39.5, "ωB97M(2)": 86.0}, "agreement": "They agree on its sign, and span 46 kJ/mol, or 73% of ωB97M-V's.", "the_same_in_plane_waves": {"rev-vdW-DF2": 50.0, "r²SCAN+rVV10": 54.1, "optB88-vdW": 55.5, "RPBE": -32.3}, "spin–orbit_shift_within_those_kJ_per_mol (self-consistent two-component PBE0's)": -2.7, "PBE0-D3(BJ)_entropy_at_298_K_and_1_bar_J_per_mol_K": 205}, "log10_of_the_share_of_formula_units_that_are_single_in_10_Pa": {"100 °C": {"ωB97M-V": 0.0, "PBE0-D3(BJ)": 0.0, "r²SCAN-D4": 0.0, "ωB97M(2)": 0.0}, "200 °C": {"ωB97M-V": 0.0, "PBE0-D3(BJ)": 0.0, "r²SCAN-D4": 0.0, "ωB97M(2)": 0.0}, "300 °C": {"ωB97M-V": 0.0, "PBE0-D3(BJ)": 0.0, "r²SCAN-D4": 0.0, "ωB97M(2)": 0.0}, "400 °C": {"ωB97M-V": 0.0, "PBE0-D3(BJ)": 0.0, "r²SCAN-D4": 0.0, "ωB97M(2)": 0.0}}}, "these_channels_together": {"conditions": "10 Pa of the vapour in 100 Pa of N2. In ωB97M-V at 300 °C the fastest is NbI5 → NbI4 + I, which has only a ceiling. Each channel is weighted by the share of the formula units that are in its reactant.", "fastest_of_them_at_300_°C": "the same in every method", "log10_of_the_ceiling_on_the_forward_rate_per_s": {"100 °C": {"ωB97M-V": 1.9, "PBE0-D3(BJ)": -2.2, "r²SCAN-D4": -3.0, "ωB97M(2)": -2.8, "CCSD(T)": -2.0}, "200 °C": {"ωB97M-V": 3.8, "PBE0-D3(BJ)": 0.9, "r²SCAN-D4": 0.4, "ωB97M(2)": 0.5, "CCSD(T)": 1.1}, "300 °C": {"ωB97M-V": 4.9, "PBE0-D3(BJ)": 2.7, "r²SCAN-D4": 2.3, "ωB97M(2)": 2.4, "CCSD(T)": 2.9}, "400 °C": {"ωB97M-V": 5.5, "PBE0-D3(BJ)": 3.9, "r²SCAN-D4": 3.6, "ωB97M(2)": 3.7, "CCSD(T)": 4.0}}, "spread_across_methods_in_powers_of_ten": {"100 °C": 4.9, "200 °C": 3.4, "300 °C": 2.5, "400 °C": 1.9}, "°C_at_which_the_ceiling_on_the_forward_rate_reaches_0.01_per_s": {"ωB97M-V": "under 25", "PBE0-D3(BJ)": 105, "r²SCAN-D4": 125, "ωB97M(2)": 120, "CCSD(T)": 100}, "°C_at_which_NbI5 → NbI4 + I_alone_would_split_1%_of_10_Pa_of_its_reactant_at_equilibrium": {"ωB97M-V": 45, "PBE0-D3(BJ)": 175, "r²SCAN-D4": 200, "ωB97M(2)": 195, "CCSD(T)": 170}}, "species": [{"species": "NbI5", "spin_in_ωB97M-V": "singlet", "in_PBE0-D3(BJ)": {"ligands": [{"ligand": "I", "count": 3, "distances_Å": {"Nb–I": [2.64]}, "summed_bond_order": 1.12, "intrinsic_charge_e": -0.13}, {"ligand": "I", "count": 2, "distances_Å": {"Nb–I": [2.694]}, "summed_bond_order": 1.02, "intrinsic_charge_e": -0.2}], "centre's_charge_e": {"intrinsic": 0.79, "Bader": 1.79}, "dipole_moment_D": 0.0, "highest_filled_level_eV": -7.27, "orbital_gap_eV": 2.99, "zero_point_energy_kJ_per_mol": 8.9, "entropy_at_298_K_J_per_mol_K": 475, "atoms_Å": "Nb 0.000 0.000 0.000; I 2.294 0.961 0.884; I -0.343 -0.432 -2.581; I -1.952 -0.526 1.697; I -0.935 2.509 -0.297; I 0.935 -2.508 0.297"}}, {"species": "Nb2I10", "spin_in_ωB97M-V": "singlet", "in_PBE0-D3(BJ)": {"ligands": [{"ligand": "I", "count": 4, "distances_Å": {"Nb–I": [2.637]}, "summed_bond_order": 1.14, "intrinsic_charge_e": -0.11}, {"ligand": "I, bridging", "count": 2, "distances_Å": {"Nb–I": [2.923, 2.923]}, "summed_bond_order": 1.02, "intrinsic_charge_e": -0.18}, {"ligand": "I", "count": 4, "distances_Å": {"Nb–I": [2.691]}, "summed_bond_order": 1.03, "intrinsic_charge_e": -0.18}], "distances_from_the_first_centre_to_the_others_Å": [4.524], "first_centre's_charge_e": {"intrinsic": 0.75, "Bader": 1.81}, "atoms_Å": "Nb 0.000 0.000 0.000; I -1.116 0.761 2.265; I -1.950 -0.983 -1.479; I 2.552 0.924 1.084; I 0.687 -2.414 0.971; I -0.196 2.450 -1.097; Nb 4.372 0.316 -1.122; I 5.487 -0.445 -3.387; I 4.567 -2.133 -0.024; I 1.819 -0.608 -2.205; I 3.685 2.730 -2.093; I 6.322 1.299 0.357"}}, {"species": "NbI4", "spin_in_ωB97M-V": "doublet", "spins_relaxed_in_DFT": ["doublet"], "in_PBE0-D3(BJ)": {"ligands": [{"ligand": "I", "count": 4, "distances_Å": {"Nb–I": [2.613]}, "summed_bond_order": 1.15, "intrinsic_charge_e": -0.18}], "centre's_charge_e": {"intrinsic": 0.74, "Bader": 1.6}, "atoms_Å": "Nb 0.000 0.000 0.000; I 0.901 -2.065 -1.323; I -2.470 0.379 -0.764; I 0.117 -0.432 2.574; I 1.460 2.112 -0.486"}}, {"species": "I", "spin_in_ωB97M-V": "doublet"}], "relaxed_again_in_plane_waves": {"method": "From the same search, relaxed in rev-vdW-DF2 with the spin held, and with vibrations by finite differences. Its entropy is harmonic, at 1 bar, with softer modes raised to 50 cm⁻¹.", "species": [{"species": "NbI5", "in_rev-vdW-DF2": {"spin": "singlet", "entropy_at_298_K_J_per_mol_K": 493, "wavenumbers_cm⁻¹_(imaginary_as_negative)": "20 20 73 73 82 82 89 123 160 225 241 241"}}, {"species": "Nb2I10", "in_rev-vdW-DF2": {"spin": "singlet", "entropy_at_298_K_J_per_mol_K": 812, "wavenumbers_cm⁻¹_(imaginary_as_negative)": "19 21 23 24 37 38 46 46 55 62 64 72 73 79 80 86 92 93 93 108 111 111 147 151 200 203 210 210 226 235"}}]}, "notes_on_the_results": {"doubts": ["ωB97M-V's energy of NbI5 → NbI4 + I is 37 kJ/mol below CCSD(T)'s 159 (both electronic), so the main value is unsure."]}, "run_times": ["search over shapes, conformers and spins, with the learned potential OrbMol-v2, 3 runs (5 to 12 atoms): 17 to 82 s each on 4 vCPUs (AMD EPYC, Intel Xeon).", "rev-vdW-DF2 relaxations and vibrations in plane waves, in the DFT code (6 atoms): 714 s on 8 vCPUs (AMD EPYC).", "single points in four functionals in plane waves, in the DFT code, 4 runs (1 to 6 atoms): 84 to 355 s each on 8 vCPUs (AMD EPYC).", "rev-vdW-DF2 relaxations and vibrations in plane waves, in the DFT code (12 atoms): 993 s on 16 vCPUs (AMD EPYC).", "single points in four functionals in plane waves, in the DFT code, 2 runs (12 atoms): 125 to 146 s each on 16 vCPUs (AMD EPYC).", "PBE0-D3(BJ) relaxations and vibrations, in the DFT code, 2 runs (5 to 6 atoms): 1,064 to 2,058 s each on 8 vCPUs (AMD EPYC).", "single points in four functionals, with PBE0's charges and bond orders, in the DFT code, 2 runs (5 to 6 atoms): 350 to 428 s each on 8 vCPUs (AMD EPYC).", "survey of the ways to fall apart, with the learned potential OrbMol-v2 (6 atoms): 32 s on 4 vCPUs (AMD EPYC).", "PBE0 single points without and with spin–orbit coupling, in the DFT code (6 atoms): 31 s on 8 vCPUs (AMD EPYC).", "CCSD(T) in a triple-zeta basis, and MP2 in a quadruple-zeta one, in the DFT code, 2 runs (5 to 6 atoms): 162 to 1,762 s each on 32 vCPUs (AMD EPYC).", "PBE0-D3(BJ) relaxations and vibrations, in the DFT code (12 atoms): 7,800 s on 16 vCPUs (AMD EPYC).", "single points in four functionals, with PBE0's charges and bond orders, in the DFT code (12 atoms): 1,379 s on 16 vCPUs (AMD EPYC).", "PBE0 single points without and with spin–orbit coupling, in the DFT code (12 atoms): 104 s on 16 vCPUs (AMD EPYC).", "PBE0 single points without and with spin–orbit coupling, in the DFT code, 2 runs (1 to 5 atoms): 5 to 245 s each on 4 vCPUs (AMD EPYC).", "CCSD(T) in a triple-zeta basis, and MP2 in a quadruple-zeta one, in the DFT code, in which at least one calculation stopped for want of memory (5 atoms): 612 s on 16 vCPUs (AMD EPYC).", "PBE0-D3(BJ) relaxations and vibrations, in the DFT code (1 atoms): 8 s on 4 vCPUs (AMD EPYC).", "single points in four functionals, with PBE0's charges and bond orders, in the DFT code (1 atoms): 8 s on 4 vCPUs (AMD EPYC).", "CCSD(T) in a triple-zeta basis, and MP2 in a quadruple-zeta one, in the DFT code (1 atoms): 5 s on 4 vCPUs (AMD EPYC)."]}